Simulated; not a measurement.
{"formula": "BiAlO3", "space_group": "R-3c", "property": "orbital make-up of the electronic states", "method": {"name": "r²SCAN, with Löwdin's projections of the states", "program": "our DFT code", "known_error": "In our tests on 61 crystals, our DFT code and VASP agreed within 0.05 eV on a centre and 1 point on a share nine times in ten, but another choice of orbitals often changes a share by 10 to 60% of itself, and typically moves a centre by 0.1 eV, or by 0.3 for an early metal's d and 0.7 for a metal's p."}, "notes": ["Our DFT code projects the states on free atoms' orbitals, made orthogonal by Löwdin's method, and our own script averages over energy, so counts and shares are approximate.", "A shell's centre is the mean energy of the middle 80% of its filled states, over all its element's atoms, and its marks are the means around their 10% and 90% points. Its count includes its share of the bonds, so a formally empty shell has one too.", "What a shell has below the lowest energy that is counted, as in the 2s bands of N, O and F, is left out, so its count can be short.", "Energies are from the valence-band top, and states are counted down to −12 eV, or −17 for Bi 6s. A shell may have gaps between its marks, so its centre is a mean and needn't be a level. Weight in a distant band can pull a mark far out, and the centre too.", "The shares of the highest filled and the lowest empty state are means over any states that are degenerate with them. Those within 0.3 eV can differ, since a flatter band nearby can outweigh that state.", "The rest of the states lies in shells that aren't named, such as most elements' outer s, or in no orbital, as between the atoms.", "These states are calculated without spin–orbit coupling, which would split Bi 6p.", "The remaining notes are on the crystal's structure and ground state.", "With spin–orbit coupling a gap in r²SCAN is usually too narrow, so it needn't be nearer the real one than the gap without."], "caution": "The crystal's structure or ground state is in some doubt; see the notes after the results.", "structure": {"cell": {"a": 5.361, "c": 12.957}, "sites": [["Bi", "6a", 0, 0, 0.25], ["Al", "6b", 0, 0, 0], ["O", "18e", 0.4424, 0, 0.25]], "relaxed_in": "r²SCAN", "starting_structure": "a calculated one from the Open Quantum Materials Database"}, "values": {"filled_shells": {"Bi 6s": {"electrons_per_atom": 1.8, "centre_eV": -8.45, "lower_mark_eV": -10.1, "upper_mark_eV": -0.9}, "Bi 6p": {"electrons_per_atom": 1.2, "centre_eV": -4.01, "lower_mark_eV": -5.7, "upper_mark_eV": -1.8}, "Al 3p": {"electrons_per_atom": 0.7, "centre_eV": -4.85, "lower_mark_eV": -8.4, "upper_mark_eV": -2.6}, "O 2p": {"electrons_per_atom": 5.1, "centre_eV": -2.87, "lower_mark_eV": -5.9, "upper_mark_eV": -0.9}}, "shares_within_0.3_eV_of_the_valence_band_top_percent": {"O 2p": 84, "Bi 6s": 13, "Bi 6p": 1, "Al 3p": 1, "the rest": 2}, "shares_within_0.3_eV_of_the_conduction_band_bottom_percent": {"Bi 6p": 73, "O 2p": 14, "Bi 6s": 1, "the rest": 12}, "shares_of_the_highest_filled_state_percent": {"O 2p": 84, "Bi 6s": 14, "the rest": 1}, "shares_of_the_lowest_empty_state_percent": {"Bi 6p": 71, "O 2p": 16, "the rest": 14}}, "ground_state": {"method": "r²SCAN", "program": "our DFT code", "energy_above_hull_meV_per_atom": 83, "magnetic_order": "none"}, "notes_on_the_results": {"notes": ["The remaining notes are on the crystal's structure and ground state.", "Another structure of this formula, one built by analogy with a form of BiGaO₃, in space group Pcca, lies 37 meV per atom below the crystal.", "Another structure of this formula, a measured one (COD 4002369) in space group R3c, lies 30 meV per atom below the crystal.", "Without spin–orbit coupling, a wide gap in r²SCAN of an oxide of Bi is typically within about 10% of the measured edge of absorption."]}, "run_times": {"this_property": ["Our DFT code, r²SCAN single point with density of states (10 atoms, 6×6×6 k-mesh, 13×13×13 k-mesh for the density of states): 8 s on 16 vCPUs (AMD EPYC)."]}}